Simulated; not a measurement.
{"formula": "Al2SiO4(OH)2", "space_group": "Pnma", "property": "relaxed structure and ground state", "method": {"name": "rVV10", "program": "VASP 6.6.1", "in_general": "The crystal is relaxed with density functional theory in VASP, a plane-wave PAW code, using rVV10, a nonlocal van der Waals functional, with spin. DFT starts from a learned potential's guess (PET-MAD or PET-OMat) where that lies near the starting structure, and from the starting structure too where the guess goes far. A few collinear magnetic orders are tried wherever a moment survives, and the relaxation keeps the starting symmetry unless such an order lowers it. All this is at 0 K, for perfectly ordered crystals, without zero-point energy, spin–orbit coupling or a Hubbard U. VASP gives the energies, forces and stresses, and our own optimiser moves the atoms and the cell, with the stress corrected for the finite cutoff.", "caveats": ["The real crystal has each H in one of two places at random. This is an ordered model of it."]}, "structure": {"cell": {"a": 9.067, "b": 8.639, "c": 4.714}, "sites": [["Al", "8d", 0.1303, 0.0803, 0.0957], ["H", "8d", 0.2231, 0.1368, 0.5526], ["Si", "4c", 0.4396, 0.25, 0.8981], ["O", "4c", 0.0303, 0.25, 0.2952], ["O", "4c", 0.2547, 0.25, 0.9298], ["O", "8d", 0.0074, 0.5949, 0.2125], ["O", "8d", 0.248, 0.563, 0.9074]], "relaxed_in": "rVV10", "starting_structure": "a calculated one from the Open Quantum Materials Database", "before_relaxation": {"space_group": "Pnma", "cell": {"a": 8.948, "b": 8.479, "c": 4.662}, "sites": [["Al", "8d", 0.1298, 0.0802, 0.0974], ["H", "8d", 0.2211, 0.1383, 0.5615], ["Si", "4c", 0.4392, 0.25, 0.9004], ["O", "4c", 0.0276, 0.25, 0.2897], ["O", "4c", 0.2531, 0.25, 0.9283], ["O", "8d", 0.0061, 0.5933, 0.2162], ["O", "8d", 0.2482, 0.5652, 0.9115]]}}, "values": {"volume_Å3_per_atom": 8.39, "density_g_per_cm3": 3.24, "formation_energy_eV_per_atom": -2.528, "band_gap_eV": 5.07, "least_direct_gap_eV": 5.07, "magnetic_order": "none"}, "notes_on_the_results": {"notes": ["Relaxed Al₂SiO₄(OH)₂: space group Pnma, 44 atoms in the primitive cell, 8.39 Å³ per atom, 3.24 g/cm³", "Neighbours: Al has 6 O at 1.84 to 2.01 Å [AlO₆ octahedron, angles 84 to 100°]. H has 1 O at 0.97 Å, and faces 1 O at 2.05 Å (O–H···O 152°). Si has 4 O (1 at 1.66, 2 at 1.67 and 1 at 1.68 Å) [SiO₄ tetrahedron, angles 107 to 115°]. O1, O2 and O3 have 1 Si at 1.66 to 1.68 Å and 2 Al at 1.92 to 2.01 Å. O4 has 1 H at 0.97 Å and 2 Al at 1.84 and 1.86 Å (Al–O–Al 141°). The shortest Al–Al distance is 2.88 Å and Al–Si 3.25 Å.", "Formation energy: −2.528 eV per atom, from fcc Al (space group Fm-3m), H₂ molecules, Si (space group Fd-3m) and O₂ molecules.", "Magnetism: no moments survive from a start with parallel spins.", "Band gap (rVV10): 5.07 eV, direct, at Γ."]}, "run_times": {"this_calculation": ["The learned potential PET-MAD, first guess at the structure, which DFT may not use (44 atoms): 22 s on 4 vCPUs (AMD EPYC).", "VASP, rVV10 single point, 2 runs (44 atoms): 1.8 min (16 k-points, spin-polarised, light settings) and 2.9 min (60 k-points) on 32 vCPUs.", "The learned potential PET-OMat, finite-difference Hessian to precondition DFT's relaxation (44 atoms): 13 s on 4 vCPUs (Intel Xeon).", "VASP, rVV10 relaxation (44 atoms, 16 k-points, 4 steps): 4.3 min on 32 vCPUs (AMD EPYC).", "VASP, rVV10 single point with band energies (44 atoms, 24 k-points, bands at 62 k-points): 5.5 min on 32 vCPUs (AMD EPYC).", "Together these used 7.7 vCPU-hours."]}}